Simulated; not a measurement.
{"formula": "Y2SiO5", "space_group": "Pnma", "property": "Seebeck coefficient against doping and temperature", "of": {"carriers": "electrons"}, "method": {"name": "Boltzmann equation at a constant relaxation time, on HSE06's bands with spin–orbit coupling, as our own script fitted them to its levels and r²SCAN's", "program": "The DFT code and BoltzTraP2 26.3.1", "known_error": "In our only tests with gaps over 1 eV in r²SCAN, on three oxides and TiCoSb, whose gaps reach 2.2 eV, it fell short of all 14 measured coefficients, typically by a third. Our checks add no k-points between the lines that a note describes, so a value can occasionally be off by several times what they show, above all where many bands cross near an edge, as in a supercell."}, "notes": ["Each mass is that of one parabolic band with as many electrons and the same conductivity or Seebeck coefficient.", "The values without an axis are for grains of all orientations side by side.", "While one sign of carrier conducts, the coefficient depends on how the relaxation time changes with energy, and not on its length. The second set of values has scattering in proportion to the density of states, which in doped crystals missed measurements by more, nearly always falling short, and sometimes had the wrong sign.", "Doping only moves the Fermi level in the static crystal's bands, which is crude at 10²¹ per cm³. Phonon drag and polarons are left out, and whether the crystal can be so doped or so heated isn't calculated.", "The remaining notes are on the crystal's structure and ground state.", "The gap in r²SCAN is typically 20 to 30% too narrow, by our tests."], "caution": "Some of these results are doubtful; see the notes after them.", "structure": {"cell": {"a": 10.12, "b": 3.651, "c": 10.704}, "sites": [["Y", "4c", 0.0999, 0.25, 0.214], ["Y", "4c", 0.1395, 0.25, 0.5527], ["Si", "4c", 0.1827, 0.25, 0.8719], ["O", "4c", 0.0249, 0.25, 0.8436], ["O", "4c", 0.2228, 0.25, 0.0247], ["O", "4c", 0.2662, 0.25, 0.7342], ["O", "4c", 0.2772, 0.25, 0.3744], ["O", "4c", 0.4902, 0.25, 0.1055]], "relaxed_in": "r²SCAN", "starting_structure": "a calculated one from the Alexandria database"}, "values": {"net_doping_per_cm3": [1e+18, 1e+19, 1e+20, 1e+21], "seebeck_coefficient_microvolt_per_K": {"300 K": [-410, -219, -77, -71], "600 K": [-541, -347, -185, -106], "900 K": [-660, -463, -278, -142]}, "seebeck_coefficient_with_scattering_by_density_of_states_microvolt_per_K": {"300 K": [-363, -174, -33, 104], "600 K": [-467, -272, -97, 41], "900 K": [-560, -362, -173, -8]}, "seebeck_coefficient_by_axis_microvolt_per_K": {"a": {"300 K": [-407, -215, -67, -49], "600 K": [-524, -330, -163, -84], "900 K": [-637, -440, -256, -125]}, "b": {"300 K": [-413, -222, -83, -95], "600 K": [-557, -364, -205, -130], "900 K": [-684, -488, -304, -164]}, "c": {"300 K": [-410, -219, -81, -56], "600 K": [-539, -345, -181, -91], "900 K": [-649, -452, -266, -123]}}, "conductivity_over_relaxation_time_1e18_per_ohm_m_s": {"300 K": [0.052, 0.51, 4.4, 15], "600 K": [0.035, 0.34, 2.7, 12], "900 K": [0.017, 0.17, 1.6, 9.4]}, "conductivity_over_relaxation_time_by_axis_1e18_per_ohm_m_s": {"a": {"300 K": [0.048, 0.47, 3.8, 9.6], "600 K": [0.03, 0.29, 2.2, 7.8], "900 K": [0.014, 0.13, 1.2, 6.2]}, "b": {"300 K": [0.051, 0.5, 4.6, 19], "600 K": [0.036, 0.35, 3.0, 16], "900 K": [0.02, 0.2, 1.8, 12]}, "c": {"300 K": [0.057, 0.56, 4.9, 16], "600 K": [0.038, 0.37, 3.0, 13], "900 K": [0.019, 0.18, 1.6, 9.4]}}, "fermi_level_above_the_conduction_band_bottom_eV": {"300 K": [-0.06, 0.01, 0.13, 0.27], "600 K": [-0.19, -0.07, 0.07, 0.22], "900 K": [-0.39, -0.21, -0.03, 0.17]}, "conductivity_mass_in_electron_masses": {"300 K": [0.54, 0.55, 0.64, 1.9], "600 K": [0.81, 0.83, 1.0, 2.4], "900 K": [1.6, 1.6, 1.8, 3.0]}, "seebeck_mass_in_electron_masses": {"300 K": [0.52, 0.52, 0.58, 2.4], "600 K": [0.72, 0.74, 0.91, 1.9], "900 K": [1.2, 1.2, 1.3, 1.9]}, "highest_power_factor_over_relaxation_time_1e10_W_per_m_K2_s": {"300 K": 7.6, "600 K": 14, "900 K": 19}, "doping_at_that_power_factor_per_cm3": {"300 K": 1e+21, "600 K": 1e+21, "900 K": 9e+20}, "seebeck_coefficient_at_that_power_factor_microvolt_per_K": {"300 K": -71, "600 K": -106, "900 K": -150}, "with_a_coefficient_of_at_least_100_microvolt_per_K": {"highest_power_factor_over_relaxation_time_1e10_W_per_m_K2_s": {"300 K": 2.9}, "doping_at_that_power_factor_per_cm3": {"300 K": 3e+19}, "seebeck_coefficient_at_that_power_factor_microvolt_per_K": {"300 K": -140}}, "gap_of_these_bands_eV": 6.06}, "ground_state": {"method": "r²SCAN", "program": "dft", "energy_above_hull_meV_per_atom": 80, "magnetic_order": "none"}, "notes_on_the_results": {"notes": ["The bands are r²SCAN's, corrected by a fit to HSE06's own levels at 38 k-points. Near the edges the fit misses a point that is left out of it by about 2 meV, on average.", "The bands have a gap of 6.06 eV, against a gap of 5.01 eV in r²SCAN with spin–orbit coupling.", "Within 0.3 eV of their bottom, the conduction bands have minima at Γ (one valley), at a point near k = (0, 0.33, 0.03) (2 valleys, 0.26 eV higher) and at a point near k = (0, 0.33, 0.5) (2 valleys, 0.29 eV higher). Here k is in the reciprocal axes of the conventional cell. Valleys with a barrier of under 15 meV between them count as one. Where two bands cross, the interpolation can make the crossing look like a valley.", "The sums count the calculated bands' states within 1.2 eV of the band edges, with BoltzTraP2's limit on the Fermi function's argument (fd._FD_XMAX) set to 60. For the second set, our script finds the mean squared velocity at each energy in bins of 0.005 meV, on up to eight randomly shifted k-meshes.", "BoltzTraP2 interpolated the bands from 603 k-points that symmetry leaves distinct, and misses further points near the edges by about 1 meV. The crystal's lattice planes lie up to 10.7 Å apart, so each k-point near a band edge was put on a line of 16 across the zone, at right angles to those planes. As a check, the sums were repeated with lines of half as many, and with a Fourier series that is smoother from one line to the next, each time with other random shifts. That changes the given tables of Seebeck coefficients and conductivities by 2% or less, with a coefficient's size taken as at least 86 μV/K and at most 500.", "The highest power factor is sought among the dopings of 10¹⁷ to 10²¹ per cm³ that give the coefficient the carriers' own sign, and leave the Fermi level within 0.5 eV of the gap. At 300 and 600 K it is still rising at one of those limits. At 300 K its coefficient is under 100 μV/K in size, so the carriers' own conduction of heat would leave a poor thermoelectric.", "The remaining notes are on the crystal's structure and ground state.", "The crystal lies 80 meV per atom above another structure of this formula, a measured one (COD 1542007) in space group C2/c."]}, "run_times": {"this_property": ["r²SCAN+SOC single point with band energies, 7 runs (32 atoms, 32 k-points): from 34 s (bands at 8 k-points) to 3.0 min (bands at 53 k-points) on 16 vCPUs (Intel Xeon), summing to 8.0 min.", "Gaussian-process model of a hybrid's correction to the bands, 3 runs: 1 to 2 s each on 4 vCPUs (AMD EPYC), summing to 4 s.", "HSE06+SOC single point with band energies, 5 runs (32 atoms, 12 k-points, bands at 6 k-points, light settings): 1.9 to 2.9 min each on 32 vCPUs (Intel Xeon), summing to 11 min.", "r²SCAN+SOC single point with band energies, 7 runs (32 atoms, 32 k-points): from 66 s to 5.3 min (both of those: bands at 66 k-points) on 16 vCPUs (Intel Xeon), summing to 19 min.", "BoltzTraP2, band interpolation and Boltzmann transport, 3 runs (32 atoms, 20 bands): from 24 s (326 irreducible k-points) to 38 s (603 irreducible k-points) on 4 vCPUs (AMD EPYC), summing to 94 s.", "BoltzTraP2, band interpolation and search for valleys (32 atoms, 20 bands, 148 irreducible k-points): 4 s on 4 vCPUs (AMD EPYC).", "Together these used 13 vCPU-hours."]}}